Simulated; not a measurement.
{"formula": "Cd2SnGeP4", "space_group": "I-4", "property": "point defect", "of": {"defect": "Cd vacancy", "site": ["Cd", "2c", 0, 0.5, 0.25]}, "method": {"name": "DD-RSH-CAM supercell at one k-point, with the atoms held where r²SCAN left them after a search in PBEsol, and corrected for its size", "program": "VASP 6.6.1, with our DFT code for the band gap and the permittivities, and pydefect 0.10.1 for the correction", "known_error": "This sort of defect wasn't checked systematically, but donors' levels deeper than 0.1 eV were 0.4 eV from measured ones on average, and anion vacancies' 0.2 eV."}, "notes": ["At a charge of 0 or above, the vacancy's holes can bond the anions around it in many ways. So further starting structures brought those anions together, or moved one towards the empty site. The most promising new structures, if any, were also relaxed in r²SCAN, and count where it finds them clearly lower. A still lower one isn't ruled out."], "caution": "Some of these results are doubtful; see the notes after them.", "values": {"host_band_gap_eV": 1.43, "stable_charges": [2, -2], "further_charges_may_be_stable": true, "transition_levels": [{"charges": "+2/-2", "above_valence_band_eV": null, "below_conduction_band_eV": null}]}, "structure": {"cell": {"a": 5.845, "c": 11.227}, "sites": [["Cd", "2a", 0, 0, 0], ["Cd", "2c", 0, 0.5, 0.25], ["Sn", "2b", 0, 0, 0.5], ["Ge", "2d", 0, 0.5, 0.75], ["P", "8g", 0.2293, 0.2649, 0.6309]], "relaxed_in": "r²SCAN", "starting_structure": "a calculated one from the Open Quantum Materials Database"}, "ground_state": {"method": "r²SCAN", "program": "our DFT code", "energy_above_hull_meV_per_atom": 4, "magnetic_order": "none"}, "notes_on_the_results": {"notes": ["Charges from +2 to −2 were calculated, in a supercell of 48 atoms whose images lie 10.8 Å apart. There, at one mean-value k-point, away from Γ, VASP relaxed 30 defect structures with PBEsol, and then, with r²SCAN, the best at each charge that the defect held. A relaxation stops, often at its first step in the second functional, once it is predicted to gain under 4 meV more in the first or 8 meV in the second, and that gain is counted. One that runs out of steps may have up to 50 meV left. The size correction (after Kumagai and Oba) uses a static permittivity of 13.4. Of two sites it is on the one that is lowest at a charge of −2, by 0.00 eV in PBEsol. Its other charges were started only there, and on another site its levels may differ.", "VASP then ran DD-RSH-CAM on five of the defect's structures and on the perfect cell, with the atoms held. Those are the states that were stable in r²SCAN or might become so, and the hybrid hasn't tested any other charge. The valence-band top is the perfect cell's highest level, moved by r²SCAN's step from its k-point to the true top, and the gap of 1.4 eV is DD-RSH-CAM's by our DFT code. These values leave out spin–orbit coupling, which hardly changes the ground state's gap. DD-RSH-CAM's share of exact exchange falls from 100% at short range to 9% at long range, which is the inverse of the crystal's electronic permittivity, and is half way between at 0.4 Å.", "A hybrid can put a charge's structures and spins in another order than r²SCAN does, and tends to favour bonds between anions. So any other one that r²SCAN had relaxed was to be repeated too, if by r²SCAN's differences of energy it would come within 0.2 eV of being stable in DD-RSH-CAM, or within 0.8 eV where it has more such bonds than r²SCAN's choice. That added two runs, at a charge of +2 and +1, but none of them changes the stable states.", "As the Fermi level rises through the gap, the defect's charge goes from +2 to −2.", "At a charge of −2, its 4 nearest P (at first 2.59 Å away) move about 0.2 Å inwards. At a charge of +2, one P atom nearby moves 2.7 Å, into the empty site, and then has 3 P at 2.25 to 2.35 Å.", "At a charge of +2 it has in effect become P on Cd's site beside a vacancy of P. No barrier to that change was calculated, so a plain vacancy may persist, with other levels. Only the nearest neighbours are listed, so longer bonds may be left out.", "The study in r²SCAN has these doubts, which the hybrid hasn't tested. With the Fermi level at the valence-band top, Sn on Cd's site and a distant vacancy of Sn together cost 1.3 eV less, so there this vacancy may turn into such a pair.", "Separate calculations, on this crystal or similar ones, suggest that, at a charge of +2, the vacancy may have a lower structure than this search found. So the values that this is estimated to change most aren't given, and others may be off by some tenths of an eV. The other values and notes are for the structures that were found, which may persist behind a barrier that wasn't calculated.", "The remaining notes are on the crystal's structure and ground state.", "At its size, the gap in r²SCAN is typically 20 to 40% too narrow, by our tests, and can be under half the real one."]}, "run_times": {"this_property": ["Our DFT code, r²SCAN DFPT permittivity and Born charges with their ground state (8 atoms, 128 k-points, further k-points of its own for the field's response): 2.2 min on 16 vCPUs (AMD EPYC).", "Our DFT code, RPA@r²SCAN dielectric matrix at one q-point with its ground state (8 atoms, 4 k-points, 800 empty bands, 150 eV screening cutoff): 14 s on 16 vCPUs (Intel Xeon).", "Our DFT code, DD-RSH-CAM single point (8 atoms, 75 k-points): 26 s on 16 vCPUs (AMD EPYC).", "Our DFT code, DD-RSH-CAM's screened stand-in single point with band energies (8 atoms, 75 k-points, bands at 3 k-points): 46 s on 16 vCPUs (AMD EPYC).", "Our DFT code, r²SCAN single point (8 atoms, 4×4×4 k-mesh): 6 s on 4 vCPUs (Intel Xeon 6975P-C).", "Our DFT code, HSE06 single point with band energies (8 atoms, 75 k-points, bands at 3 k-points): 63 s on 16 vCPUs (AMD EPYC).", "Our DFT code, r²SCAN single point with band energies (8 atoms, 5×5×5 k-mesh, bands at 4 k-points): 11 s on 4 vCPUs (AMD EPYC).", "Our DFT code, r²SCAN DFPT Γ-point phonons, permittivity and Born charges with their ground state (8 atoms, 128 k-points, further k-points of its own for the field's response): 97 s on 16 vCPUs (AMD EPYC).", "pydefect, finite-size charge corrections, 35 runs: 2 to 4 s each on 4 vCPUs, summing to 74 s.", "Its runs, timed or not, include those on the perfect crystal, and the semilocal search for the defect's structures."]}}